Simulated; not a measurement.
{"formula": "Ti5AgSn3", "space_group": "P6_3/mcm", "property": "relaxed structure and formation energy", "method": {"name": "r²SCAN", "program": "dft", "known_error": "On alloys and other crystals with few anions or none in our tests, it missed measured formation enthalpies by 0.05 eV per atom and volumes by 1.5% on average. Its competing phases and elements may have used any of our builds. Put on one zero, their energies agreed within 0.13 meV per atom in nine of ten, but about one magnetic run in fifty ended in another state."}, "notes": ["A learned potential took the relaxation's first steps, and DFT finished it. No distortion of lower symmetry was looked for, except any that an order of spins or orbitals brings, so the crystal may be unstable against one.", "The values with spin–orbit coupling rest on a further run, with no atom moved and the spins started along c. All the others leave it out.", "The hull is built from a list of measured and predicted phases of these elements, in the same method. Most of those were relaxed by a learned potential and then loosely by DFT, which in a few left the potential's cell as it was.", "In our tests the cohesive energies of 22 transition metals missed by 0.4 eV per atom on average, and a compound carries its elements' errors in proportion.", "The states at the Fermi level are averaged over about 0.1 eV.", "A label such as Ti1 counts that element's sites, in the structure's order.", "The formation energy is relative to ω-Ti (lower in r²SCAN than its usual form), fcc Ag and grey Sn.", "Our list of phases has no other structure of this formula, so none was compared.", "The relaxed crystal is itself among the listed phases, one from the Materials Project.", "r²SCAN puts grey tin, the reference for Sn, about 0.1 eV per atom too far below white tin, the metal (against the real difference in Mehl et al., arXiv:2010.07168). So a metal's formation energy can be about 0.1 eV too high for each Sn atom, as our fit to measured intermetallics also finds, with a wide scatter. That changes its energy above the hull only where elemental Sn is a competing phase.", "r²SCAN can give a metal moments that are too large, or that the real one lacks, and can choose the wrong order."], "caution": "Some of these results are doubtful; see the notes after them.", "structure": {"cell": {"a": 8.264, "c": 5.633}, "sites": [["Ti", "4d", "1/3", "2/3", 0], ["Ti", "6g", 0.289, 0, 0.25], ["Ag", "2b", 0, 0, 0], ["Sn", "6g", 0.6256, 0, 0.25]], "relaxed_in": "r²SCAN", "before_relaxation": {"source": "a calculated one from the Materials Project", "space_group": "P6_3/mcm", "cell": {"a": 8.305, "c": 5.638}, "sites": [["Ti", "4d", "1/3", "2/3", 0], ["Ti", "6g", 0.2906, 0, 0.25], ["Ag", "2b", 0, 0, 0], ["Sn", "6g", 0.6258, 0, 0.25]]}}, "values": {"formation_energy_eV_per_atom": -0.326, "energy_above_hull_meV_per_atom": 19, "cohesive_energy_eV_per_atom": 4.33, "band_gap_eV": 0.0, "states_at_fermi_level_per_eV_per_atom": 0.62, "unenhanced_sommerfeld_coefficient_mJ_per_K2_per_mol_of_atoms": 1.46, "density_g_per_cm3": 7.01, "volume_Å3_per_atom": 18.51, "magnetic_order": "ferromagnetic", "kind_of_order_is_decided_in_this_method": false, "net_moment_μB_per_formula_unit": 2.18, "formation_energy_with_spin_orbit_eV_per_atom": -0.326, "band_gap_with_spin_orbit_eV": 0.0, "states_at_fermi_level_with_spin_orbit_per_eV_per_atom": 0.61, "dimensions_of_bonding": 3, "is_polar": false, "nearest_neighbours_Å": {"Ti–Ag": 2.77, "Ti–Sn": 2.78, "Ti–Ti": 2.82}, "neighbours": {"Ti1": "8 Ti (2 at 2.82 and 6 at 3.27 Å) and 6 Sn at 2.96 Å", "Ti2": "2 Ag at 2.77 Å, 5 Sn (1 at 2.78, 2 at 2.81 and 2 at 2.90 Å) and 4 Ti at 3.27 Å", "Ag": "6 Ti at 2.77 Å and 2 Ag at 2.82 Å", "Sn": "9 Ti at 2.78 to 2.96 Å"}, "shortest_distances_of_other_pairs_Å": {"Ag–Sn": 3.4, "Sn–Sn": 3.5}, "lowest_mixture_of_other_formulas": [{"formula": "Ti5Sn3", "space_group": "P6_3/mcm", "share_of_atoms": 0.889, "formation_energy_eV_per_atom": -0.388, "structure_is_from": "the Materials Project"}, {"formula": "Ag", "share_of_atoms": 0.111}], "energy_above_that_mixture_meV_per_atom": 19}, "notes_on_the_results": {"notes": ["The magnetic order is undecided, since the lowest states are too close to rank with confidence."]}, "run_times": {"relaxation_and_ground_state": ["The learned potential PET-MAD, first guess at the structure, which DFT may not use (18 atoms): 13 s on 4 vCPUs (Intel Xeon).", "r²SCAN single point, 9 runs: from 8 s (18 atoms, 175 k-points, light settings) to 3.3 min (36 atoms, 3×3×3 k-mesh, spin-polarised) on 4 vCPUs, summing to 13 min.", "r²SCAN single point, 5 runs (spin-polarised): from 3 s (18 atoms, 200 k-points, light settings) to 10 s (36 atoms, 180 k-points) on one H100 GPU, summing to 32 s.", "r²SCAN single point, 6 runs (spin-polarised): from 20 s (18 atoms, 288 k-points, light settings) to 3.9 min (36 atoms, 144 k-points, light settings) on 16 vCPUs (AMD EPYC), summing to 11 min.", "r²SCAN relaxation (18 atoms, 175 k-points, spin-polarised, 5 steps): 52 s on 4 vCPUs (Intel Xeon 6975P-C).", "r²SCAN relaxation, 5 runs (36 atoms, spin-polarised): from 1.8 min (180 k-points, 5 steps) to 4.4 min (72 k-points, 7 steps) on 16 vCPUs, summing to 15 min.", "r²SCAN single point (18 atoms, 175 k-points, spin-polarised, light settings): 1.9 min on 4 vCPUs (Intel Xeon 6975P-C).", "r²SCAN single point, 3 runs (spin-polarised, light settings): from 60 s (18 atoms, 175 k-points) to 2.8 min (36 atoms, 126 k-points) on 16 vCPUs (AMD EPYC), summing to 6.3 min.", "r²SCAN relaxation (36 atoms, 72 k-points, spin-polarised, 5 steps): 18 min on 16 vCPUs (AMD EPYC).", "r²SCAN single point with band energies (18 atoms, 360 k-points, bands at 78 k-points, spin-polarised): 4 s on one H100 GPU.", "r²SCAN single point with density of states (18 atoms, 80 k-points, 640-point k-mesh for the density of states, spin-polarised): 44 s on 4 vCPUs (Intel Xeon 6975P-C).", "r²SCAN+SOC single point with density of states (18 atoms, 80 k-points, 640-point k-mesh for the density of states): 2.9 min on 4 vCPUs (Intel Xeon 6975P-C).", "Together these used 15 vCPU-hours and 37 s of an H100."]}}